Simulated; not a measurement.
{"formula": "CdGa4As4Se", "space_group": "R3m", "property": "point defect", "of": {"defect": "In on Cd's site"}, "method": {"name": "HSE06 supercell at one k-point, with the atoms held where r²SCAN left them after a search in PBEsol, and corrected for its size", "program": "VASP 6.6.1, with our DFT code for the band gap and the permittivities, and pydefect 0.10.1 for the correction"}, "notes": ["Charges from +1 to −1 were calculated, in a supercell of 70 atoms whose images lie 10.7 Å apart. There, at one mean-value k-point, away from Γ, VASP relaxed eleven defect structures with PBEsol, and then, with r²SCAN, the best at each charge that the defect held. A relaxation stops, often at its first step in the second functional, once it is predicted to gain under 4 meV more in the first or 8 meV in the second, and that gain is counted. One that runs out of steps may have up to 50 meV left. The size correction (after Kumagai and Oba) uses a static permittivity of 13.3 to 13.4 by axis.", "Only the nearest neighbours are listed, so longer bonds may be left out.", "A shallow level's depth isn't the hybrid's own, since the model takes its mass and permittivity from the study in r²SCAN."], "caution": "Some of these results are doubtful; see the notes after them.", "structure": {"cell": {"a": 4.042, "c": 50.452}, "sites": [["Cd", "3a", 0, 0, 0], ["Ga", "3a", 0, 0, 0.1964], ["Ga", "3a", 0, 0, 0.4004], ["Ga", "3a", 0, 0, 0.5941], ["Ga", "3a", 0, 0, 0.7984], ["As", "3a", 0, 0, 0.0513], ["As", "3a", 0, 0, 0.2453], ["As", "3a", 0, 0, 0.4493], ["As", "3a", 0, 0, 0.8473], ["Se", "3a", 0, 0, 0.6422]], "relaxed_in": "r²SCAN", "starting_structure": "a calculated one from the Materials Project"}, "values": {"host_band_gap_eV": 1.11, "stable_charges": [1, 0], "transition_levels": [{"charges": "+1/0", "above_valence_band_eV": 1.11, "below_conduction_band_eV": 0.0, "kind": "shallow donor"}]}, "ground_state": {"method": "r²SCAN", "program": "our DFT code", "energy_above_hull_meV_per_atom": 24, "magnetic_order": "none"}, "notes_on_the_results": {"notes": ["VASP then ran HSE06 on two of the defect's structures and on the perfect cell, with the atoms held. Those are the states that were stable in r²SCAN or might become so, and the hybrid hasn't tested any other charge. The valence-band top is the perfect cell's highest level, moved by r²SCAN's step from its k-point to the true top, and the gap of 1.1 eV is HSE06's by our DFT code.", "As the Fermi level rises through the gap, the defect's charge goes from +1 to 0. (+1/0) is shallow: no deeper state of its electron was found, and a hydrogen-like model with a calculated band mass of 0.072 free-electron masses binds it by under 0.01 eV. No negative state was found to be stable in the gap.", "Counting from the valence-band top, the study from r²SCAN's energies, in the same gap, has (+1/0) shallow, under 0.01 eV from the conduction-band bottom by a hydrogen-like model.", "At a charge of +1, it has 3 Se at 2.59 Å and 1 As at 2.62 Å, where Cd had 1 As at 2.59 Å and 3 Se at 2.64 Å.", "In HSE06 some of the charge is in a band at a charge of 0, so that state is left out.", "At a charge of −1 the extra electrons spread widely from each of the search's usual starting structures that settled in PBEsol, whose conduction band lies too low. So four distorted starting structures were relaxed again at a k-point where that band lies 0.50 eV higher. None gave a settled structure with those electrons localised in the gap. A DX centre isn't ruled out.", "These further numbers aren't settled. A state at a charge of 0 isn't counted, since some of the charge is in a band. If it is counted, then by HSE06's own states, at +1 and 0, (+1/0) lies 0.59 eV inside the conduction band. The energy of so spread an electron depends on the cell. At its one k-point, the perfect crystal's lowest empty level lies 0.87 eV above the conduction-band bottom, and the electron gains up to 0.08 eV by exchange with itself.", "The remaining notes are on the crystal's structure and ground state.", "At its size, the gap in r²SCAN is typically 20 to 40% too narrow, by our tests, and can be under half the real one."], "on_the_method": {"known_error": "Twenty donors' levels were 0.13 eV from measured ones on average, but the eight deeper than 0.1 eV were 0.3 off and the worst 1.2."}}, "run_times": {"this_property": ["Our DFT code, r²SCAN single point (10 atoms, 49 k-points): 10 s on 4 vCPUs (AMD EPYC).", "Our DFT code, HSE06 single point with band energies (10 atoms, 100 k-points, bands at 1 k-point): 60 min on 16 vCPUs (AMD EPYC).", "Our DFT code, r²SCAN single point with band energies (10 atoms, 100 k-points, bands at 4 k-points): 12 s on 4 vCPUs (AMD EPYC).", "Our DFT code, r²SCAN DFPT Γ-point phonons, permittivity and Born charges with their ground state (10 atoms, 196 k-points, further k-points of its own for the field's response): 2.5 min on 16 vCPUs (AMD EPYC).", "pydefect, finite-size charge corrections, 11 runs: 2 to 3 s each on 4 vCPUs (AMD EPYC), summing to 23 s.", "Its runs, timed or not, include those on the perfect crystal, and the semilocal search for the defect's structures."]}}